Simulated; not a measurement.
{"formula": "V2O3", "space_group": "R-3c", "property": "relaxed structure and ground state", "method": {"name": "PBE", "program": "dft", "in_general": "The crystal is relaxed with density functional theory in a plane-wave PAW code, using PBE, a GGA functional, with spin. DFT starts from a learned potential's guess (PET-MAD or PET-OMat) where that lies near the starting structure, and from the starting structure too where the guess goes far. A few collinear magnetic orders are tried wherever a moment survives, and the relaxation keeps the starting symmetry unless such an order lowers it. All this is at 0 K, for perfectly ordered crystals, without zero-point energy, spin–orbit coupling, a Hubbard U or long-range dispersion forces.", "caveats": ["The ground state's runs didn't search the filling of the open d or f shell, so a state of lower energy, perhaps with a gap, may have been missed."]}, "caution": "Some of these results are doubtful; see the notes after them.", "values": {"volume_Å3_per_atom": 9.87, "density_g_per_cm3": 5.04, "formation_energy_eV_per_atom": -2.269, "band_gap_eV": 0.0, "magnetic_order": "antiferromagnetic", "net_spin_moment_μB_per_formula_unit": 0.0, "largest_atomic_spin_moment_μB": 1.14}, "structure": {"cell": {"a": 4.892, "c": 14.284}, "sites": [["V", "12c", 0, 0, 0.1572], ["O", "18e", 0.3205, 0, 0.25]], "relaxed_in": "PBE", "starting_structure": "a measured one from the Crystallography Open Database", "before_relaxation": {"space_group": "R-3c", "cell": {"a": 4.942, "c": 14.016}, "sites": [["V", "12c", 0, 0, 0.1533], ["O", "18e", 0.3198, 0, 0.25]]}}, "measured": ["Measured at an unlisted temperature: a = 4.942 Å and c = 14.016 Å (Rozier et al., Zeitschrift für anorganische und allgemeine Chemie 628, 1236, 2002; COD 1532124). The relaxed volume is 0.1% smaller. In the measured cell, the relaxed fractional coordinates put every atom within 0.06 Å of its measured place."], "notes_on_the_results": {"notes": ["Relaxed V₂O₃: space group R-3c, 10 atoms in the primitive cell, 9.87 Å³ per atom, 5.04 g/cm³", "Neighbours: V has 6 O (3 at 1.97 and 3 at 2.05 Å) [VO₆ octahedron, angles 83 to 94°]. O has 4 V (2 at 1.97 and 2 at 2.05 Å). The shortest V–V distance is 2.65 Å.", "Formation energy: −2.269 eV per atom, from bcc V (space group Im-3m) and O₂ molecules.", "Magnetism: antiferromagnetic, with no net moment. Spins are opposed in all of the V–V pairs at 2.65 Å and in 1/3 at 2.84 Å. The moments within atomic spheres, whose radii are about 0.4 of each atom's shortest bond and so grow with it, are V ±1.14 μB.", "This is the lowest state found from 17 collinear starts. On the structure to which parallel spins first relaxed, rougher runs with fewer k-points give the states these energies in meV per V, by the share of V–V pairs that are opposed: half at 2.75 Å, all at 2.90 Å and half at 3.72 Å, −67; all at 2.75 Å, half at 2.90 Å and half at 3.72 Å, −63; this order (all at 2.75 Å, 1/3 at 2.90 Å and 2/3 at 3.72 Å), −59; all at 2.75 Å, 2/3 at 2.90 Å and 1/3 at 3.72 Å, −58; parallel (1.5 μB on V), 0. With each relaxed and with the full k-points, this state lies 16.3 meV per V below parallel spins. The order that is lowest in the list ends 6.2 meV per V above this one. The list leaves out further states, from −51 up.", "This order strains the crystal by up to 0.9% and shifts atoms by up to 0.04 Å, which is averaged out in the structure above. Before that averaging, V has 6 O at 1.95 to 2.06 Å.", "The list's differences are far larger than the final runs', so its states probably have other fillings of the orbitals, and those differences aren't couplings of the spins.", "Band gap (PBE): none, so it is a metal. The density of states at the Fermi level, averaged over about 0.1 eV, is 0.45 per eV per atom."]}, "run_times": {"this_calculation": ["PBE single point, 21 runs: from 5 s (10 atoms, 108 k-points, spin-polarised) to 68 s (20 atoms, 100 k-points, spin-polarised, light settings) on 4 vCPUs (Intel Xeon), summing to 9.6 min.", "PBE single point, 16 runs (spin-polarised): from 18 s (10 atoms, 200 k-points, light settings) to 3.0 min (20 atoms, 450 k-points) on 16 vCPUs, summing to 22 min.", "PBE relaxation, 12 runs (spin-polarised): from 14 s (10 atoms, 432 k-points, 7 steps) to 8.2 min (20 atoms, 200 k-points, 8 steps) on 16 vCPUs, summing to 35 min.", "PBE single point with band energies (20 atoms, 512 k-points, bands at 326 k-points, spin-polarised): 3.1 min on 16 vCPUs (Intel Xeon).", "Together these used 17 vCPU-hours."]}}